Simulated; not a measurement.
{"formula": "BaAgScS3", "space_group": "Pnma", "property": "point defect", "of": {"defect": "Ag vacancy"}, "method": {"name": "r²SCAN supercell at one k-point, searched from several starting structures in PBEsol, corrected for its size, and set against HSE06's band edges", "program": "VASP 6.6.1, with our DFT code for the band edges and the permittivity, and pydefect 0.10.1 for the correction"}, "notes": ["Charges from +1 to −1 were calculated, in a supercell of 72 atoms whose images lie 10.1 Å apart. There, at one mean-value k-point, away from Γ, VASP relaxed six defect structures with PBEsol, and then, with r²SCAN, the best at each charge that the defect held. A relaxation stops, often at its first step in the second functional, once it is predicted to gain under 4 meV more in the first or 8 meV in the second, and that gain is counted. One that runs out of steps may have up to 50 meV left. The size correction (after Kumagai and Oba) uses a static permittivity of 13 to 20 by axis.", "The remaining notes are on the crystal's structure and ground state.", "r²SCAN puts Cu's and Ag's filled d levels too high, so such a compound's gap is typically 0.6 to 1.1 eV too narrow, and can close."], "caution": "Some of these results are doubtful; see the notes after them.", "values": {"host_band_gap_eV": 1.88, "stable_charges": [0, -1], "further_charges_may_be_stable": true, "transition_levels": [{"charges": "0/-1", "above_valence_band_eV": null, "below_conduction_band_eV": null}], "formation_energy_with_fermi_level_at_valence_band_top_eV": {"0": null, "-1": 0.88}, "formation_energy_with_fermi_level_in_mid_gap_eV": -0.06, "growth_for_these_energies": {"favours_the_defect": "most", "chemical_potentials_from_elements_at_0_K_eV": {"Ag": -0.17}, "in_equilibrium_with": ["the phases into which the crystal would decompose, in its place", "solid BaAg₂S₂ from our own calculations", "solid Ba₃Sc₂S₆ from our own calculations", "solid BaAgSc₃S₆ from the Materials Project", "solid Ba₂Ag₈S₇ from the Materials Project"]}, "opposite_growth": {"chemical_potentials_from_elements_at_0_K_eV": {"Ag": 0.0}, "in_equilibrium_with": ["the phases into which the crystal would decompose, in its place", "elemental Ag"], "adds_to_formation_energy_eV": 0.17}, "unpaired_electrons": {"0": 1, "-1": 0}}, "structure": {"cell": {"a": 13.721, "b": 4.006, "c": 10.132}, "sites": [["Ag", "4c", 0.0047, 0.25, 0.0959], ["Ba", "4c", 0.2651, 0.25, 0.5464], ["Sc", "4c", 0.4837, 0.25, 0.838], ["S", "4c", 0.1073, 0.25, 0.8612], ["S", "4c", 0.136, 0.25, 0.2666], ["S", "4c", 0.4097, 0.25, 0.0684]], "relaxed_in": "r²SCAN", "starting_structure": "a calculated one from the Open Quantum Materials Database"}, "ground_state": {"method": "r²SCAN", "program": "our DFT code", "energy_above_hull_meV_per_atom": 22, "magnetic_order": "none"}, "notes_on_the_results": {"notes": ["Aligned by the mean electrostatic potential, HSE06's valence-band top lies 0.40 eV below r²SCAN's, and its conduction-band bottom 0.23 eV above r²SCAN's, whose gap is 1.26 eV with the supercell's settings. Unless it is said below, a deep level stays put while those edges move, so its depth changes by that edge's shift.", "It isn't clear whether one of its orbitals shifts with a band edge from r²SCAN to HSE06, which leaves its acceptor level (between 0.04 and 0.37 eV above the valence-band top) unsettled.", "At a charge of −1, its 4 nearest S (at first 2.50 to 2.76 Å away) move by up to 0.1 Å outwards and 0.1 Å inwards, and its 2 nearest Ag (at first 2.79 Å away) move about 0.25 Å inwards. At a charge of 0, with one unpaired electron, its 4 nearest S (at first 2.50 to 2.76 Å away) move about 0.05 Å inwards, and its 2 nearest Ag (at first 2.79 Å away) move about 0.25 Å inwards.", "These energies put the crystal 22 meV per atom above its competing phases of other formulas, which is within the functional's error, so it is taken as level with them, which narrows the chemical potentials' range or fixes them.", "At a charge of 0 the defect can capture an electron from the conduction-band bottom, which frees 1.51 eV. Its luminescence isn't settled, since its level (0/−1) turns on whether one of its orbitals moves with a band edge, which is in doubt, so these numbers are only for information. The atoms then move, by 1.8 amu^½ Å in mass-weighted distance, and give 0.25 eV to phonons, so the emission peaks at 1.26 eV. Of that relaxation, 0.14 eV is the correction for the cell's size, mostly for the ions' polarisation beyond it. The motion and its forces are only those within the cell. By the forces that set off that motion, the phonons' mean energy is 24 meV, and so the Huang–Rhys factor is 10. That makes the band 0.18 eV wide at half its height in the cold, and 0.28 eV at 300 K. The two states' parabolas cross 1.6 eV up, which is the classical barrier to capture without light. Any error in HSE06's gap passes into these energies.", "These numbers aren't settled, and are only for information. With the Fermi level at the valence-band top, the formation energy came out at 0.51 eV at a charge of 0. Counted from the valence-band top, the runs put the level (0/−1) at 0.37 eV.", "With the Fermi level less than 1.00 eV below the conduction-band bottom its energy is below zero, so it would form until it had pushed the Fermi level back."], "on_the_method": {"known_error": "This sort of defect wasn't checked systematically, but donors' levels deeper than 0.1 eV were 0.4 eV from measured ones on average, and anion vacancies' 0.6 eV; formation energies were 0.5 eV off for Schottky and Frenkel pairs, nearly all in halides, and a like calculation of neutral oxygen vacancies was 0.8 eV off."}}, "run_times": {"this_property": ["Our DFT code, r²SCAN single point (24 atoms, 20 k-points): 15 s on 4 vCPUs (Intel Xeon).", "Our DFT code, HSE06 single point (24 atoms, 32 k-points): 2.3 min on 32 vCPUs (Intel Xeon).", "Our DFT code, r²SCAN single point with band energies (24 atoms, 63 k-points, bands at 4 k-points): 12 s on 16 vCPUs (Intel Xeon).", "Our DFT code, r²SCAN DFPT Γ-point phonons, permittivity and Born charges with their ground state (24 atoms, 48 k-points, further k-points of its own for the field's response): 4.8 min on 16 vCPUs (Intel Xeon).", "pydefect, finite-size charge corrections, 12 runs: 1 to 3 s each on 4 vCPUs (AMD EPYC), summing to 25 s.", "Its runs, timed or not, include those on the perfect crystal, and any on an element, but not those behind its hull of competing phases."]}}